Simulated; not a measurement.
{"formula": "ScAg2Al", "space_group": "Fm-3m", "property": "surface energy and work function", "of": {"face": "(1 1 0)", "termination": "ScAg2Al, with ScAg2Al at 2.32 Å beneath it as cut"}, "method": {"name": "r²SCAN on a slab", "program": "dft", "known_error": "In our r²SCAN tests, work functions were 0.2 eV too low on average and up to 0.7 (37 faces of 16 crystals), and five elements' mean surface energies within 21% of measurement; compounds' are untested."}, "notes": ["The surface stress is rough: in our test on one face of a metal, it went from 0.8 to 1.9 N/m with the mesh and the thickness.", "The cut breaks 13.1 Ag–Ag (3.28 Å), 13.1 Ag–Al (2.84 Å), 13.1 Sc–Ag (2.84 Å) and 13.1 Sc–Al (3.28 Å) bonds per nm², for the two new faces together.", "The slab is bare and stoichiometric. A learned potential (PET-OMat) chose its cut and starting positions, from which r²SCAN relaxed it. A reconstruction may have been missed, and no other thickness was tried."], "structure": {"cell": {"a": 6.559}, "sites": [["Sc", "4a", 0, 0, 0], ["Ag", "8c", 0.25, 0.25, 0.25], ["Al", "4b", 0.5, 0.5, 0.5]], "relaxed_in": "r²SCAN", "starting_structure": "a measured one from the Crystallography Open Database", "slab": {"atoms": 28, "thickness_A": 16.2, "surface_cell": {"a": 4.64, "b": 6.56, "gamma": 90.0}}}, "values": {"surface_energy_J_per_m2": 1.3, "work_function_eV": 3.97, "tensile_surface_stress_averaged_over_directions_N_per_m": 1.8, "outer_atoms_move_out_from_slab_middle_A": {"Sc": 0.08, "Al": -0.15, "Ag": -0.01}}, "ground_state": {"method": "r²SCAN", "program": "dft", "energy_above_hull_meV_per_atom": 0, "magnetic_order": "none"}, "run_times": {"this_property": ["The learned potential PET-OMat, first guess at the structure, which DFT may not use (4 atoms): 7 s on 4 vCPUs (AMD EPYC).", "The learned potential PET-OMat, screening and relaxations of candidate slabs, 3 runs (at most 112 atoms): from 31 s (1 face) to 1.9 min (8 faces) on 16 vCPUs, summing to 3.0 min.", "r²SCAN relaxation in a fixed cell, 5 runs (cell with vacuum): from 17 s (16 atoms, 64 k-points, 4 steps) to 2.0 min (32 atoms, 40 k-points, 7 steps) on 16 vCPUs (AMD EPYC), summing to 4.0 min.", "r²SCAN single point, 6 runs: from 17 s (20 atoms, 144 k-points, cell with vacuum) to 1.7 min (32 atoms, 84 k-points, cell with vacuum) on 16 vCPUs (AMD EPYC), summing to 4.3 min.", "r²SCAN single point, 4 runs: from 33 s (4 atoms, 2,592 k-points) to 60 s (4 atoms, 3,024 k-points) on 4 vCPUs (AMD EPYC), summing to 3.0 min.", "Together these used 3.2 vCPU-hours.", "These runs were for 5 cuts of its faces together."]}}